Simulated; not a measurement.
{"formula": "La5Sn2O12", "space_group": "C2/m", "property": "surface energy and work function", "of": {"face": "(0 0 1)", "termination": "half a plane of La, with 2 O at 0.56 Å and La at 1.06 Å beneath it as cut"}, "method": {"name": "r²SCAN on a slab", "program": "dft", "known_error": "In our r²SCAN tests, work functions were 0.2 eV too low on average and up to 0.7 (37 faces of 16 crystals), and five elements' mean surface energies within 21% of measurement; compounds' are untested."}, "notes": ["The surface stress is rough: in our test on one face of a metal, it went from 0.8 to 1.9 N/m with the mesh and the thickness.", "The cut leaves half of one plane on each side, and a face that ends in a whole plane can have very different values.", "The cut breaks 17.2 La–O (2.46 to 2.49 Å) bonds per nm², for the two new faces together.", "The slab is bare and stoichiometric. A learned potential (PET-OMat) chose its cut and starting positions, from which r²SCAN relaxed it. A reconstruction may have been missed, and no other thickness was tried.", "The values leave out spin–orbit coupling.", "The remaining notes are on the crystal's structure and ground state.", "r²SCAN can give a metal moments that are too large, or that the real one lacks, and can choose the wrong order."], "caution": "Some of these results are doubtful; see the notes after them.", "values": {"surface_energy_J_per_m2": 0.9, "work_function_eV": null, "tensile_surface_stress_averaged_over_directions_N_per_m": 0.8, "outer_atoms_move_out_from_slab_middle_A": {"La": -0.38}}, "structure": {"cell": {"a": 13.099, "b": 6.216, "c": 7.751, "beta": 107.09}, "sites": [["La", "2a", 0, 0, 0], ["La", "4i", 0.3027, 0, 0.6605], ["La", "4i", 0.3055, 0, 0.1428], ["Sn", "4h", 0, 0.2431, 0.5], ["O", "4i", -0.0001, 0, 0.682], ["O", "4i", 0.4986, 0, 0.6788], ["O", "8j", 0.1556, 0.2482, 0.0757], ["O", "8j", 0.1632, 0.2655, 0.5834]], "relaxed_in": "r²SCAN", "starting_structure": "a calculated one from the Alexandria database", "slab": {"atoms": 76, "thickness_A": 14.8, "surface_cell": {"a": 6.22, "b": 13.1, "gamma": 90.0}}}, "ground_state": {"method": "r²SCAN", "program": "dft", "energy_above_hull_meV_per_atom": 64, "magnetic_order": "ferromagnetic", "kind_of_order_is_decided_in_this_method": false}, "notes_on_the_results": {"notes": ["The crystal has next to no gap, but the slab has one of 2.53 eV, and its Fermi level is taken at the middle of that. So its levels are unreliable, and aren't given as values.", "By its gap, even the slab's middle seems to have lost the crystal's carriers. So the surface energy and stress may depend on the slab's thickness, and needn't be a thick crystal's.", "Relaxing forms new O–O bonds of 1.49 Å.", "It moves O atoms by up to 2.3 Å, so the values are of a face that has rearranged, and may no longer end as it was cut.", "The slab loses the crystal's weak moments, of up to 0.15 μB, so its energy is counted from the crystal without them. A run can lose moments even where they would lower its energy, so a slab with moments may be lower.", "Another cut of this face gives 0.98 J/m², as the mean of its two sides.", "The remaining notes are on the crystal's structure and ground state.", "The crystal's carriers and moments are those of holes in its anions' p bands. A functional without exact exchange spreads such holes too far, and so can a hybrid on the same symmetric structure. A real crystal would probably trap them, on single anions or in bonds between two, and not be a magnetic metal."]}, "run_times": {"this_property": ["The learned potential PET-OMat, first guess at the structure, which DFT may not use (19 atoms): 8 s on 4 vCPUs (AMD EPYC).", "The learned potential PET-OMat, screening and relaxations of candidate slabs, 3 runs (at most 96 atoms): from 86 s (1 face) to 5.3 min (14 faces) on 16 vCPUs, summing to 8.8 min.", "r²SCAN relaxation in a fixed cell, 7 runs (spin-polarised, cell with vacuum): from 96 s (38 atoms, 30 k-points, 6 steps) to 9.0 min (76 atoms, 15 k-points, 12 steps) on 16 vCPUs (AMD EPYC), summing to 30 min.", "r²SCAN single point, 12 runs: from 56 s (19 atoms, 9×9×9 k-mesh, spin-polarised) to 8.2 min (76 atoms, 40 k-points, spin-polarised, cell with vacuum) on 16 vCPUs (AMD EPYC), summing to 37 min.", "r²SCAN single point with band energies, 4 runs (cell with vacuum): from 2.6 min (76 atoms, 45 k-points, bands at 14 k-points) to 12 min (76 atoms, 40 k-points, bands at 17 k-points, spin-polarised) on 16 vCPUs (AMD EPYC), summing to 25 min.", "Together these used 27 vCPU-hours.", "These runs were for 6 cuts of its faces together."]}}